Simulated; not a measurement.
{"formula": "Zn2In2S5", "space_group": "R3m", "property": "Bader charges", "method": {"name": "r²SCAN+rVV10, with Bader's analysis of the density", "program": "our DFT code", "known_error": "In our tests on over 100 crystals, our DFT code's and VASP's mean charges of an element differed by 0.01 e in the median, and by about 0.3 e at most, in perchlorates, where our DFT code's match a calculation with all the electrons."}, "notes": ["Sites are numbered by element in the order of the structure's list, and are given only where an element's atoms differ by 0.05 e or more.", "A Bader charge is not an oxidation state: in a salt it's usually smaller, and in an alloy it also counts how the atoms share the space.", "Our own script averages the atoms' charges, and gives any maximum of the density on a bond between two like atoms of a non-metal or metalloid to those atoms."], "caution": "The crystal's structure or ground state is in some doubt; see the notes after the results.", "structure": {"cell": {"a": 3.864, "c": 45.492}, "sites": [["Zn", "3a", 0, 0, 0], ["Zn", "3a", 0, 0, 0.1691], ["In", "3a", 0, 0, 0.407], ["In", "3a", 0, 0, 0.585], ["S", "3a", 0, 0, 0.0961], ["S", "3a", 0, 0, 0.2233], ["S", "3a", 0, 0, 0.3522], ["S", "3a", 0, 0, 0.4886], ["S", "3a", 0, 0, 0.951]], "relaxed_in": "r²SCAN+rVV10", "starting_structure": "a calculated one from the Materials Project"}, "values": {"mean_charges_e": {"Zn": 0.96, "In": 1.38, "S": -0.93}, "charges_of_unlike_sites_e": {"In1": 1.29, "In2": 1.46, "S1": -0.81, "S2": -0.94, "S3": -0.96, "S4": -0.97, "S5": -0.99}, "mean_basin_volumes_Å3": {"Zn": 13.4, "In": 16.8, "S": 27.2}}, "ground_state": {"method": "r²SCAN+rVV10", "program": "our DFT code", "energy_above_hull_meV_per_atom": 86, "magnetic_order": "none"}, "notes_on_the_results": {"notes": ["The remaining notes are on the crystal's structure and ground state.", "In r²SCAN+rVV10, a gap as narrow as this crystal's is often half the real one, or less."]}, "run_times": {"this_property": ["Our DFT code, r²SCAN+rVV10 single point with Bader charges (9 atoms, 200 k-points): 27 s on 4 vCPUs (AMD EPYC)."]}}